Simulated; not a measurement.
{"formula": "TiVO4", "space_group": "Cmmm", "property": "phonon spectrum", "method": {"name": "harmonic phonons by finite displacements in r²SCAN+U", "program": "Our DFT code for the forces and phonopy 4.13 for the interpolation, with our own scripts for the force constants and sums", "known_error": "In our tests of r²SCAN, 11 of 136 crystals with a measured structure had an imaginary mode, and in 7 crystals whose lowest mode was at 20i to 73i cm⁻¹, VASP's lay within 9 cm⁻¹ of it."}, "notes": ["The force constants are from frozen waves at 9 distinct wavevectors, on a superlattice that is at least 11 Å across.", "In its magnetic state the force constants repeat in a cell 2 times the primitive one, in which modes are counted.", "The LO–TO splitting is from Born charges and ε∞ found by perturbation theory in our DFT code with PBEsol+U, on the crystal as relaxed in PBEsol+U, with a U of 2.4 eV on V, so the longitudinal modes and the highest frequency are less sure than the rest.", "The modes are counted in a larger cell than the crystal's primitive one, and each wave holds several of the crystal's own. So Γ, the zone's boundary and a wave that doubles the cell are here the larger cell's, and no frequency counts as the crystal's value at one of those.", "A negative frequency is an imaginary one.", "Wavevectors q are in the reciprocal axes of the conventional cell.", "The remaining notes are on the crystal's structure and ground state.", "r²SCAN+U can choose the wrong magnetic order, or give one to a crystal that really has none.", "A U can give moments to a compound with one d electron that really has none, as it does the metal SrVO₃, and VO₂, whose ions really pair."], "caution": "Some of these results are doubtful; see the notes after them.", "values": {"has_imaginary_modes": true, "most_imaginary_frequency_cm-1": -188, "most_imaginary_at": "Γ, in the larger cell", "highest_frequency_cm-1": 820, "dispersion_in_the_larger_cell_cm-1": {"(ζ, 0, 0)": {"ζ = 0": [-119, 0, 0, 0, 97, 98, 121, 130, 148, 192, 211, 224, 285, 312, 316, 339, 344, 344, 363, 392, 392, 432, 432, 460, 466, 469, 481, 485, 517, 519, 557, 564, 765, 770, 791, 815], "ζ = 1/4*": [45, 68, 93, 99, 122, 128, 140, 145, 162, 206, 245, 248, 257, 287, 345, 347, 353, 362, 366, 371, 388, 405, 421, 434, 478, 479, 482, 484, 515, 524, 551, 558, 770, 780, 804, 817], "ζ = 1/2": [78, 78, 96, 96, 124, 124, 197, 197, 230, 230, 244, 244, 303, 303, 305, 305, 375, 375, 380, 380, 393, 393, 395, 395, 483, 483, 485, 485, 536, 536, 538, 538, 785, 785, 815, 815]}, "(0, ζ, 0)": {"ζ = 0": [-188, -119, 0, 0, 0, 97, 98, 121, 130, 148, 211, 224, 285, 312, 316, 339, 344, 344, 370, 392, 398, 432, 449, 460, 466, 469, 473, 481, 485, 519, 557, 564, 765, 784, 791, 815], "ζ = 1/4*": [-170, -123, 50, 63, 96, 126, 129, 137, 168, 179, 185, 242, 276, 283, 325, 340, 367, 368, 368, 397, 404, 415, 425, 458, 466, 468, 476, 484, 486, 514, 548, 559, 775, 785, 797, 818], "ζ = 1/2": [-138, -137, 88, 88, 115, 115, 130, 130, 218, 218, 230, 230, 287, 287, 311, 311, 380, 380, 388, 388, 400, 401, 433, 433, 467, 467, 481, 481, 500, 500, 547, 548, 783, 784, 813, 814]}, "(0, 0, ζ)": {"ζ = 0": [-188, -119, 0, 0, 0, 97, 98, 130, 136, 148, 192, 211, 285, 312, 316, 339, 344, 344, 392, 392, 398, 432, 458, 466, 469, 473, 481, 485, 517, 519, 557, 564, 705, 765, 791, 815], "ζ = 1/4*": [-91, -89, 113, 125, 196, 211, 229, 248, 266, 269, 292, 305, 311, 319, 322, 342, 351, 356, 378, 398, 406, 413, 420, 423, 435, 439, 471, 482, 494, 506, 526, 563, 699, 740, 752, 767], "ζ = 1/2": [109, 114, 189, 195, 210, 214, 241, 247, 255, 270, 281, 293, 307, 309, 315, 333, 384, 399, 413, 421, 422, 437, 451, 460, 466, 474, 474, 480, 489, 494, 550, 557, 674, 693, 700, 707]}}, "density_of_states": {"bin_width_cm-1": 50, "percent_of_modes": [1, 2, 5, 5, 10, 10, 8, 10, 10, 13, 8, 2, 0, 2, 4, 4, 1], "percent_imaginary": 3.0}, "mean_frequency_cm-1": null, "zero_point_energy_meV_per_atom": null, "vibrational_entropy_J_per_K_mol_atoms": null, "isochoric_heat_capacity_J_per_K_mol_atoms": null}, "structure": {"cell": {"a": 6.364, "b": 6.409, "c": 2.981}, "sites": [["Ti", "2a", 0, 0, 0], ["V", "2c", 0.5, 0, 0.5], ["O", "4h", 0.2007, 0, 0.5], ["O", "4i", 0, 0.3048, 0]], "relaxed_in": "r²SCAN+U (U = 1.4 eV on Ti and 1 eV on V)", "starting_structure": "a calculated one from the Alexandria database"}, "ground_state": {"method": "r²SCAN+U", "program": "our DFT code", "energy_above_hull_meV_per_atom": 25, "magnetic_order": "antiferromagnetic"}, "notes_on_the_results": {"notes": ["There are imaginary modes at 5 of the 9 wavevectors that were calculated. The lowest calculated mode is 188i cm⁻¹ at Γ. It has 60% of its kinetic energy on O, 30% on V and 11% on Ti, and moves the atoms mostly along a. O moves furthest. So the crystal would distort at 0 K, unless zero-point motion prevents it. Heat can make such a structure stable, which harmonic phonons can't show.", "At Γ the optical modes are at 188i, 119i, 97, 98, 121, 130, 148, 192, 211, 224, 285, 312, 316, 339, 344, 344, 392, 392, 398, 432, 460, 466, 469, 473, 481, 485, 517, 519, 557, 564, 765, 791 and 815 cm⁻¹. That is without the field of a longitudinal wave, which raises no mode above the highest.", "On the zone's boundary, where a wave doubles the cell, the lowest mode at each point is 139i cm⁻¹ at q = (0, 1/2, 0), 89i cm⁻¹ at q = (1/2, 1/2, 1/2), 79i cm⁻¹ at q = (1/2, 0, 1/2), 78 cm⁻¹ at q = (1/2, 0, 0), 100 cm⁻¹ at q = (1/2, 1/2, 0), 109 cm⁻¹ at q = (0, 0, 1/2) and 113 cm⁻¹ at q = (0, 1/2, 1/2).", "The sums over the modes don't count as values, since they need every mode to be real. With every imaginary mode, which is 3.0% of all, taken as a real one of the same size, the sums over the zone give a mean frequency of 380 cm⁻¹, a zero-point energy of 70.7 meV per atom, and at 298 K an entropy of 17.3 and a heat capacity of 18.6 J/(K·mol of atoms). The lowest gap in the spectrum runs from 570 to 660 cm⁻¹.", "The forces are those of its calculated antiferromagnetic order at 0 K.", "The dispersion's lines are in the reciprocal axes of the conventional cell, and run from Γ up to the wave that doubles the cell in which modes are counted, so each point also has the modes that are folded onto it. A point with * is interpolated, which is least sure for the lowest branches, and can make a real mode imaginary. At ζ = 0 the longitudinal modes have their shift for that direction.", "The remaining notes are on the crystal's structure and ground state.", "Another structure of this formula, one from Alexandria in space group C2/m, lies 20 meV per atom below the crystal."]}, "run_times": {"this_property": ["Our DFT code, r²SCAN+U single point, 72 runs (spin-polarised): from 24 s (24 atoms, 256 k-points) to 7.0 min (96 atoms, 64 k-points) on 16 vCPUs, summing to 3.7 h.", "Our DFT code, PBEsol+U single point, 4 runs (24 atoms, spin-polarised): from 9 s (20 k-points, light settings) to 12 s (36 k-points) on 4 vCPUs (AMD EPYC), summing to 43 s.", "Our DFT code, PBEsol+U single point, 2 runs (24 atoms, spin-polarised): 11 s (144 k-points) and 12 s (160 k-points) on 16 vCPUs (AMD EPYC).", "Our DFT code, PBEsol+U search for the lowest filling of the orbitals, 2 runs (24 atoms, 18 k-points, spin-polarised, light settings): 7 to 55 s each on 4 vCPUs (AMD EPYC).", "Our DFT code, PBEsol+U relaxation (24 atoms, 80 k-points, spin-polarised, 7 steps): 20 s on 16 vCPUs (AMD EPYC).", "Our DFT code, PBEsol+U single point with band energies, 3 runs (24 atoms, 144 k-points, spin-polarised): from 15 s (bands at 21 k-points) to 24 s (bands at 114 k-points) on 16 vCPUs (AMD EPYC), summing to 54 s.", "Our DFT code, PBEsol+U DFPT permittivity and Born charges with their ground state (24 atoms, 96 k-points, further k-points of its own for the field's response, spin-polarised): 1.9 min on 16 vCPUs (AMD EPYC).", "phonopy, phonon spectrum and thermal properties from given force constants (12 atoms): 3 s on 4 vCPUs (AMD EPYC).", "phonopy, phonon density of states from given force constants (12 atoms): 2 s on 4 vCPUs (AMD EPYC).", "phonopy, phonon dispersion from given force constants (12 atoms): 1 s on 4 vCPUs (AMD EPYC).", "Together these used 61 vCPU-hours."]}}